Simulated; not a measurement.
{"formula": "Zn2(BO3)Cl", "space_group": "R-3c", "property": "relaxed structure and formation energy", "method": {"name": "r²SCAN", "program": "dft", "known_error": "On oxides and halides in our tests, it missed measured formation enthalpies by 0.07 eV per atom and volumes by 1% on average. Its competing phases and elements may have used any of our builds. Put on one zero, their energies agreed within 0.13 meV per atom in nine of ten, but about one magnetic run in fifty ended in another state."}, "notes": ["A learned potential took the relaxation's first steps, and DFT finished it. No distortion of lower symmetry was looked for, except any that an order of spins or orbitals brings, so the crystal may be unstable against one.", "The hull is built from a list of measured and predicted phases of these elements, in the same method. Most of those were relaxed by a learned potential and then loosely by DFT, which in a few left the potential's cell as it was.", "Our list of phases has no other structure of this formula, so none was compared.", "The gap in r²SCAN is typically 20 to 30% too narrow, by our tests."], "values": {"formation_energy_eV_per_atom": -1.935, "energy_above_hull_meV_per_atom": 14, "cohesive_energy_eV_per_atom": 4.64, "band_gap_eV": 4.15, "gap_is_direct": false, "least_direct_gap_eV": 4.41, "density_g_per_cm3": 2.96, "volume_Å3_per_atom": 18.06, "magnetic_order": "none", "dimensions_of_bonding": 3, "is_polar": false, "nearest_neighbours_Å": {"B–O": 1.37, "Zn–O": 1.94, "Zn–Cl": 2.28}, "neighbours": {"Zn": "3 O at 1.94 Å and 1 Cl at 2.28 Å [ZnO₃Cl tetrahedron]", "B": "3 O at 1.37 Å", "O": "1 B at 1.37 Å and 2 Zn at 1.94 Å", "Cl": "2 Zn at 2.28 Å (180° apart)"}, "shortest_distances_of_other_pairs_Å": {"Zn–Zn": 3.17}, "lowest_mixture_of_other_formulas": [{"formula": "Zn4B6O13", "space_group": "I-43m", "share_of_atoms": 0.548, "formation_energy_eV_per_atom": -2.308, "structure_is_from": "the Materials Project"}, {"formula": "ZnO", "space_group": "P6_3mc", "share_of_atoms": 0.238, "formation_energy_eV_per_atom": -1.636, "structure_is_from": "the Materials Project"}, {"formula": "ZnCl2", "space_group": "I-42d", "share_of_atoms": 0.214, "formation_energy_eV_per_atom": -1.381, "structure_is_from": "the Materials Project"}], "energy_above_that_mixture_meV_per_atom": 14}, "structure": {"cell": {"a": 4.979, "c": 35.329}, "sites": [["Zn", "12c", 0, 0, 0.0646], ["B", "6a", 0, 0, 0.25], ["O", "18e", 0.2758, 0, 0.25], ["Cl", "6b", 0, 0, 0]], "relaxed_in": "r²SCAN", "before_relaxation": {"source": "a calculated one, made by putting other elements into a structure from the Materials Project or the Crystallography Open Database and relaxing it with the learned potential PET-OMat", "space_group": "R-3c", "cell": {"a": 5.044, "c": 35.721}, "sites": [["Zn", "12c", 0, 0, 0.0645], ["B", "6a", 0, 0, 0.25], ["O", "18e", 0.2744, 0, 0.25], ["Cl", "6b", 0, 0, 0]]}}, "notes_on_the_results": {"notes": ["Through its 3 O and 1 Cl, Zn shares corners with 4 Zn (Zn–O/Cl–Zn 110 to 180°) and 3 B. Through its 3 O, B shares corners with 6 Zn.", "The formation energy is relative to hcp Zn, α-rhombohedral B, O₂ molecules and Cl₂ molecules.", "No moments survive from a start with parallel spins.", "The band gap is indirect, from a point near k = (0.31, 0.33, 0.17) to Γ. The least direct gap lies at Γ. Here k is in the reciprocal axes of the conventional cell."]}, "run_times": {"relaxation_and_ground_state": ["The learned potential PET-MAD, first guess at the structure, which DFT may not use (14 atoms): 14 s on 4 vCPUs (AMD EPYC).", "r²SCAN single point, 2 runs (14 atoms): 7 s (49 k-points, spin-polarised) and 12 s (200 k-points) on 4 vCPUs.", "r²SCAN relaxation (14 atoms, 49 k-points, 6 steps): 9 s on 4 vCPUs (AMD EPYC).", "r²SCAN single point with band energies, 2 runs (14 atoms, 49 k-points): 7 s (bands at 14 k-points) and 17 s (bands at 57 k-points) on 4 vCPUs.", "Together these used 4.4 vCPU-minutes."]}}